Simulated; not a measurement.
{"formula": "PbMgTeO6", "space_group": "P-31c", "property": "refractive index and optical absorption", "method": {"name": "r²SCAN by independent particles, moved to HSE06's gap, without excitons, local fields, phonons or spin–orbit coupling", "program": "dft", "known_error": "In our tests on 54 crystals with direct gaps over 1.2 eV, it missed the refractive index measured below the gap by 3% on average, while Abbe numbers were about a quarter too high, and absorption near the edge was often only half the measured."}, "notes": ["The onsets share the error of HSE06's gap. In our tests on 150 semiconductors to which it gave 1 to 4 eV, HSE06 missed the measured gap by 0.3 eV on average, and was up to about 1 eV too narrow in ionic ones."], "caution": "Some of these results are doubtful; see the notes after them.", "values": {"refractive_index_at_long_wavelengths": 2.15, "electronic_permittivity": 4.61, "refractive_index_at_589_nm": 2.29, "refractive_index_at_589_nm_by_polarisation": {"across c": 2.29, "along c": 2.31}, "birefringence_at_long_wavelengths": 0.002, "birefringence_at_589_nm": 0.028, "abbe_number": null, "onset_of_direct_absorption_at_1_per_μm_eV": 1.91, "onset_above_band_gap_eV": 0.23, "onset_of_direct_absorption_at_10_per_μm_eV": 3.7, "direct_absorption_at_589_nm_per_μm": 1.9, "efficiency_of_an_ideal_solar_cell_0.5_μm_thick_by_direct_absorption_percent": 19.8}, "structure": {"cell": {"a": 5.185, "c": 9.111}, "sites": [["Pb", "2b", 0, 0, 0], ["Mg", "2c", "1/3", "2/3", 0.25], ["Te", "2d", "2/3", "1/3", 0.25], ["O", "12i", 0.0178, 0.3624, 0.6335]], "relaxed_in": "r²SCAN", "starting_structure": "a calculated one from the Alexandria database"}, "ground_state": {"method": "r²SCAN", "program": "dft", "energy_above_hull_meV_per_atom": 13, "magnetic_order": "none"}, "notes_on_the_results": {"notes": ["Every transition is moved up by 0.99 eV, which makes the least direct gap 1.82 eV, as in HSE06. The band gap in HSE06 is 1.67 eV, and without phonons nothing is absorbed between the two.", "The transition across r²SCAN's least direct gap, at Γ, is forbidden or nearly so: its Kane energy 2|p|²/m is under 0.01 eV. The first transition at that point whose mean Kane energy is 1 eV or more lies 0.59 eV higher.", "Some polarisation reaches 1 per μm at 1.86 eV, and at 2.40 eV all of them do, a spread of 0.53 eV. By axis, it is first reached at 2.40 eV across c and 1.86 eV along c.", "Up to 9 eV, the mean ε₂, smoothed by 0.1 eV, has peaks of 4.4 at 4.5 eV and 3.2 at 6.8 eV.", "Light of 589 nm lies above the direct gap, so the index there is the real part of a complex one, which we haven't tested and which can change fast with the wavelength. The mean index rises by 0.0004 from 656 to 486 nm, for an Abbe number of 2945.2, which doesn't count, since the crystal absorbs at or near those wavelengths.", "Sunlight (AM1.5G) offers 23.3 mA/cm² above the band gap of 1.67 eV, of which a film 500 nm thick on a mirror, with no reflection at its front, absorbs 15.8 by direct transitions. With only the radiative loss of a perfect absorber with that gap, a film's efficiency would be 19.8%. That is as uncertain as the absorption near the edge.", "The shift exceeds the gap that it corrects, so the strength of the absorption near the edge is uncertain. If p, d or f levels of Pb and Te form a band edge, spin–orbit coupling mixes them, which can brighten a weak or forbidden transition, though not one that parity forbids, and can shrink the spread between polarisations.", "The remaining notes are on the crystal's structure and ground state.", "At its size, the gap in r²SCAN is typically 20 to 40% too narrow, by our tests, and can be under half the real one."]}, "run_times": {"this_property": ["HSE06 single point with band energies (18 atoms, 75 k-points, bands at 3 k-points): 52 s on 16 vCPUs (Intel Xeon).", "r²SCAN single point with independent-particle optics (18 atoms, 196 k-points, 125 bands, k·p interpolation between the k-points): 60 s on 4 vCPUs (Intel Xeon).", "r²SCAN single point with independent-particle optics (18 atoms, 196 k-points, 1 k-point for the optics, 23 empty bands): 24 s on 4 vCPUs (Intel Xeon).", "Together these used 19 vCPU-minutes."]}}